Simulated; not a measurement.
{"formula": "PtSb2", "space_group": "Pa-3", "property": "the elastic constants, and the bulk, shear and Young's moduli", "method": {"name": "small strains, starting from the crystal as relaxed in optB86b-vdW", "program": "VASP 6.6.1", "run_in": "optB86b-vdW", "as_run": ["VASP strained the relaxed crystal, in optB86b-vdW."], "in_general": "The cell is strained slightly along each independent direction, its atoms are relaxed, and the elastic constants are read from the stresses, in the ground state's own method and magnetic order. The moduli are Hill's means for a dense polycrystal at 0 K. They say how a perfect crystal gives at first, and nothing of when it yields or breaks. Our DFT code, VASP or ABINIT gives the forces and stresses, and our own scripts fit the constants to them. Outside our DFT code they also relax the atoms, and they correct VASP's stress for its cutoff."}, "notes": ["VASP strained the relaxed crystal, in optB86b-vdW."], "structure": {"cell": {"a": 6.517}, "sites": [["Pt", "4a", 0, 0, 0], ["Sb", "8c", 0.3746, 0.3746, 0.3746]], "relaxed_in": "optB86b-vdW", "starting_structure": "a measured one from the Crystallography Open Database"}, "values": {"bulk_modulus_in_GPa": 111, "shear_modulus_in_GPa": 58, "Young's_modulus_in_GPa": 148}, "notes_on_the_results": {"notes": ["Elastic constants in GPa (atoms relaxed under strains of about 2%): C₁₁ = 220, C₁₂ = 55.8, C₄₄ = 45.9.", "A polycrystal, by Hill's mean: bulk modulus 111 GPa, shear modulus 58.1 GPa, Young's modulus 148 GPa, Poisson's ratio 0.28."]}, "run_times": {"this_calculation": ["The learned potential PET-OMat, finite-difference Hessian to precondition DFT's relaxation, 2 runs (12 atoms): 9 to 10 s each on 4 vCPUs (AMD EPYC).", "VASP, optB86b-vdW relaxation in a fixed cell for the elastic constants, 2 runs (12 atoms, 9×9×9 k-mesh): 43 min (4 steps) and 45 min (3 steps) on 16 vCPUs.", "Together these used 24 vCPU-hours."]}}